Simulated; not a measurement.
{"film": "amorphous In–Zn oxide (In:Zn = 1:2)", "defect": "one added H", "method": "Plane-wave PAW DFT in VASP 6.6.1, with the potentials In_d, Ga_d_GW, Zn, O and H, at 450 eV, in a periodic amorphous cell of about 72 metal atoms, made self-consistent at the one k-point (¼, ¼, ¼). Each run begins with a rough one in PBEsol, which in a charged cell gives a BRMIX warning, as it starts from neutral atoms. Every run is a single point at a structure that r²SCAN relaxed in our DFT code, in a cell that a learned potential had quenched. A defect's structure is a minimum from a search about one site. It needn't be the lowest there, nor its charge the stable one. The cell has one defect for about 100 O, and a uniform background cancels any charge. Its O are matched to the perfect film's by the least movement, which also names any vacant site, and a distance from the defect is from the nearest of that site and its H. r²SCAN and LAK are meta-GGAs, and HSE06 is a screened hybrid. A quadrupole coupling, as NMR sees it, is C_Q = eQV_zz/h, where V_zz is the largest principal value in size of the electric field gradient at the nucleus, with the atoms at rest and no spin. η is that tensor's asymmetry, from 0 to 1, and near 1 the sign of C_Q means little. Q is 2.85783 for ²H, −25.58 for ¹⁷O, 772 for ¹¹⁵In, 107 for ⁷¹Ga and 122 for ⁶⁷Zn, in mb (Pyykkö, Mol. Phys. 116, 1328, 2018), the last good to 8%. The cores are frozen, so their polarisation is left out. The atoms described are any H, any hydroxyl's O, the nearest metal to any H on metal and, where electrons are trapped, the nearby metal or pair of metals whose spheres gain most s electrons in r²SCAN. Beside an H, those must also match the metals that hold the electrons in our DFT code. If that leaves no O or no metal, the most changed one is added, which is that within 4 Å whose 1s level the defect moves most, up or down. In, Ga and Zn count as bonded to O within 2.65, 2.35 and 2.5 Å, and to H within 2.45, 2.2 and 2.25, and H to O within 1.3.", "film's_making": "The film is modelled by 7 cubic, periodic and stoichiometric cells of 156 atoms, with no surface and no hydrogen of their own. A learned potential cooled each from a melt, at 10 K/ps from 1,900 to 700 K, at no pressure. 1 more of this film's cells was dropped for beginning to crystallise. r²SCAN relaxed the cells to zero pressure, though a cube keeps a shear stress of about 1 GPa, and aged them: it put a vacancy (neutral, and +2) or a proton at each O, or a hydride beside each metal atom, relaxed, undid that and relaxed again, and kept any form that was over 0.04 eV lower with no O–O or metal–metal bond. A wider search can still find lower ones. A sputtered or ALD film isn't made so, and its structure may differ.", "known_errors": "Against PySCF's r²SCAN with all electrons in 11 small molecules, the gradients at In, Ga and Zn were on average 10 to 12% too small with the usual potentials, and 2 to 4% with semicore ones, which free the next s and p shells. With either they were about 4% too small at O, and 3% too large at H. In four cells of amorphous InGaZnO₄, semicore potentials raised In's by 10%, Ga's by 9% and Zn's by 4%. No value here is corrected for that. In five defects' cells with the usual potentials, a cutoff of 600 eV or four k-points moved an element's in r²SCAN by under 1% on average. No larger cell was tried, and no second code has repeated a film.", "lab_check": "Against seven measured couplings of Zn, Ga and O in crystalline oxides and hydroxides, r²SCAN's median miss was 20%, which misses our bar of 15%, LAK's 20% and HSE06's 18%. r²SCAN's were 20 to 26% too small at three Ga, 43% at the one Zn, and up to 17% too large at three O. With semicore potentials, which we tried afterwards, its median miss was 18%. We found none at In or H, or in a film.", "series": "Quadrupole couplings: added H atoms in amorphous In–Zn oxide (In:Zn = 1:2)", "cell": {"name": "cell 1, site 98", "atoms_with_no_defect": "In24 Zn48 O84", "side_Å": 12.46, "film's_density_g/cm³": 6.17}, "charge": "−1", "hydrogen_is": "H on metal", "atoms_within_4_Å_of_the_defect_or_described_below,_by_their_numbers_in_this_cell,_xyz_in_Å": "H 156: 0.00 0.00 0.00; In 9: 0.20 -0.83 1.65; In 13: 0.59 0.72 -1.70; O 98: -0.35 1.19 2.32; O 90: 2.49 0.28 -1.08; O 82: 0.62 -1.84 -1.98; O 149: -1.37 0.54 -2.35; O 108: -1.75 -1.71 1.45; In 0: -2.22 1.49 1.49; O 146: 2.08 -0.03 2.26; Zn 53: -1.34 -1.44 -2.46; Zn 67: 2.50 -1.72 -1.15; O 93: 0.33 2.84 -1.81; O 151: -1.60 3.07 0.17; O 119: 0.70 -2.94 1.82; O 117: 2.25 2.71 0.55; Zn 36: 0.51 3.58 0.10; In 6: 1.59 2.12 2.51; O 141: -3.73 0.43 0.70; Zn 51: 3.63 1.44 -0.04; O 121: -3.07 -1.89 -1.69; In 15: -1.82 2.99 -1.92; O 128: 1.51 0.44 -3.67; Zn 60: -1.12 -3.61 1.31", "about_this_form": ["This form came from a search for H on metal, which usually isn't the lowest at this charge: in r²SCAN a hydroxyl beside a metal–metal bond is often lower."], "nuclei": [{"nucleus": "²H of atom 156", "is": "an H on metal", "neighbours_(and_how_many_O_each_metal_has)": "In at 1.86 Å (5 O), In at 1.94 Å (5 O); nearest O at 2.63 and 2.73 Å", "C_Q_MHz": {"r²SCAN": 0.07, "LAK": 0.073, "HSE06": 0.072}, "η": {"r²SCAN": 0.08, "LAK": 0.08, "HSE06": 0.08}}, {"nucleus": "¹⁷O of atom 98", "is": "the most changed O within 4 Å", "neighbours_(and_how_many_O_each_metal_has)": "In at 2.07 Å (5 O), In at 2.16 Å (6 O), In at 2.19 Å (5 O), In at 2.24 Å (5 O)", "from_the_defect_Å": 2.63, "in_the_perfect_film": "In at 2.11 Å (5 O), In at 2.13 Å (5 O), In at 2.26 Å (6 O), In at 2.32 Å (6 O)", "moved_from_there_Å": 1.72, "in_the_perfect_film_in_r²SCAN": {"C_Q_MHz": -2.03, "η": 0.52}, "C_Q_MHz": {"r²SCAN": 2.58, "LAK": 2.43, "HSE06": 2.71}, "η": {"r²SCAN": 0.96, "LAK": 0.94, "HSE06": 0.98}}, {"nucleus": "¹¹⁵In of atom 9", "is": "the nearest metal to an H on metal", "neighbours": "O at 2.13, 2.15, 2.18, 2.19 and 2.46 Å; H at 1.86 Å; nearest metal Zn at 3.10 Å", "from_the_defect_Å": 1.86, "in_the_perfect_film": "O at 2.11, 2.12, 2.13, 2.17 and 2.25 Å; nearest metal Zn at 3.00 Å", "moved_from_there_Å": 0.76, "in_the_perfect_film_in_r²SCAN": {"C_Q_MHz": 257, "η": 0.66}, "C_Q_MHz": {"r²SCAN": 205, "LAK": 203, "HSE06": 216}, "η": {"r²SCAN": 0.28, "LAK": 0.29, "HSE06": 0.31}}], "other_atoms_within_4_Å": {"columns": "the atom (and its neighbours), its distance from the defect in Å, C_Q in MHz in the perfect film in r²SCAN, the same here in r²SCAN, LAK and HSE06, and η here in r²SCAN", "rows": ["In 13 (5 O and 1 H, was 6 O) 1.94 -302 -294 -293 -314 0.49", "O 90 (In2Zn2) 2.73 2.37 -2.14 -2.00 -2.26 0.92", "O 82 (InZn4, was In2Zn3) 2.77 -2.65 3.10 2.93 3.14 0.77", "O 149 (In2Zn2) 2.77 2.93 2.73 2.50 2.90 0.27", "O 108 (In3Zn) 2.84 -2.61 -2.70 -2.52 -2.86 0.19", "In 0 (5 O) 3.06 -237 -290 -289 -308 0.56", "O 146 (In3Zn) 3.07 2.17 1.72 1.63 1.74 0.47", "Zn 53 (4 O) 3.15 11.7 16.8 17.1 17.1 0.74", "Zn 67 (4 O) 3.24 -17.1 -18.9 -19.2 -19.5 0.81", "O 93 (In2Zn2) 3.39 1.93 1.91 1.87 1.95 0.61", "O 151 (In2Zn2) 3.47 1.26 -1.06 -0.87 -1.25 0.86", "O 119 (InZn3) 3.52 -1.76 -1.49 -1.47 -1.60 0.52", "O 117 (InZn3) 3.57 2.79 -3.05 -2.93 -3.11 0.47", "Zn 36 (5 O) 3.62 12.6 12.2 12.6 12.4 0.23", "In 6 (6 O) 3.65 269 105 104 111 0.92", "O 141 (In2Zn) 3.82 4.59 -4.77 -4.41 -5.05 0.92", "Zn 51 (4 O) 3.91 -18.1 -16.3 -16.6 -17.1 0.68", "O 121 (In2Zn2) 3.98 1.28 1.55 1.45 1.57 0.68", "In 15 (6 O) 3.99 313 327 324 344 0.34", "O 128 (In2Zn2) 4.00 -1.79 -1.37 -1.31 -1.45 0.41", "Zn 60 (4 O) 4.00 -17.0 -15.2 -15.5 -15.9 0.26"]}, "run_times": ["r²SCAN ground state, with core levels and field gradients, in VASP, 2 runs (156 to 157 atoms): 519 to 585 s each on 16 vCPUs (AMD EPYC, Intel Xeon).", "LAK ground state, with core levels and field gradients, in VASP (157 atoms): 521 s on 16 vCPUs (Intel Xeon).", "HSE06 ground state, with core levels and field gradients, in VASP (157 atoms): 3,117 s on 16 vCPUs (AMD EPYC)."]}